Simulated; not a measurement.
{"material": "amorphous Ta₀.₆Si₀.₄O₂.₃ on Si", "family": "amorphous insulators on silicon, germanium and other cubic channels", "design": {"channel": "Si", "host": "Ta", "guest": "Si", "share": 0.4, "nitrogen": 0}, "what": "one cell of amorphous Ta₀.₆Si₀.₄O₂.₃", "formula": "Ta18O69Si12", "method": "Quenched from the melt with the learned potential PET-MAD, which also gave the vibrations, and relaxed with its cell in r²SCAN (our DFT code). The gap with vibrations is from one snapshot, so its difference from the gap at rest is noisy. A gap is at Γ. It passes over one filled level for every 20 anions, and up to as many empty ones that are spread over fewer than ten atoms. The optical permittivity is from r²SCAN in VASP.", "check_against_measurements": {"summary": "This method failed its check, against internal photoemission from one group on 12 channels and photoemission from seven groups on silicon. Between channels, a change in the insulator's conduction edge over the channel's valence edge was 0.68 eV off (root mean square), where 0.5 was allowed and predicting no change gives 0.70. A change of insulator was 0.69 eV off for electrons, against 0.64, and 0.87 for holes, against 0.92. Without silica, both were about twice as far off as predicting no change. Against internal photoemission, the conduction edges of insulators other than silica lay 0.5 eV too low on silicon, on average, and 0.5 eV too high on germanium. Barriers for holes were 0.7 eV too high on average, and Al₂O₃'s and HfO₂'s on silicon 0.9 to 2.3 eV too high. Nine of the alloy channels weren't compared, SiGe among them. The channel's gap, which the barrier for electrons subtracts, is unchecked, as are the density, the permittivity and the bonds.", "properties": {}}, "caveats": ["By our own rule, a cell is partly crystallised if its cations' strongest Bragg peak is over half a perfect crystal's. Glassy ones have 0.15 to 0.4 of it, and some lie between.", "The hybrid's gaps of these glasses can miss those of real films by about 2 eV either way. Silica's is 9.9 eV against a measured 8.9 (Afanas'ev and Stesmans, 2000)."], "quench_ps": 13.8, "partly_crystallised": false, "density_g_cm3": 5.008, "optical_permittivity_zz": 3.096, "gap_ev": {"r2scan": 4.241, "hse06": 5.239, "dielectric_dependent_pbe0": 6.698, "dielectric_dependent_pbe0_with_vibrations": 6.437}, "cations": {"Si": {"anions_around": 4.0, "median_bond_angstrom": 1.622}, "Ta": {"anions_around": 5.5, "median_bond_angstrom": 1.952}}, "largest_force_left_ev_angstrom": 0.041, "structure_from_learned_potential": {"lattice_angstrom": [[11.67, 0.0, 0.0], [0.0, 11.67, 0.0], [0.0, 0.0, 11.67]], "sites_fractional": [["O", 0.6936, 0.6895, 0.177], ["Si", 0.1725, 0.2054, 0.0022], ["Ta", 0.5935, 0.7498, 0.0287], ["Si", 0.1908, 0.3293, 0.4454], ["O", 0.8773, 0.614, 0.8134], ["O", 0.0989, 0.7627, 0.5728], ["O", 0.0599, 0.5684, 0.656], ["Si", 0.7391, 0.0994, 0.2405], ["Si", 0.3598, 0.5653, 0.0414], ["O", 0.4964, 0.3296, 0.7731], ["O", 0.2345, 0.822, 0.2566], ["O", 0.7278, 0.2385, 0.2445], ["Ta", 0.9943, 0.7204, 0.687], ["Ta", 0.4649, 0.286, 0.4637], ["O", 0.7718, 0.3485, 0.6816], ["O", 0.5063, 0.2302, 0.9714], ["O", 0.4028, 0.988, 0.2238], ["O", 0.9351, 0.2242, 0.7598], ["Ta", 0.1878, 0.5751, 0.8112], ["O", 0.2022, 0.1139, 0.1043], ["Ta", 0.2836, 0.9539, 0.3401], ["Si", 0.9301, 0.513, 0.8986], ["O", 0.7919, 0.1967, 0.5051], ["O", 0.6913, 0.7584, 0.6935], ["O", 0.475, 0.5528, 0.694], ["O", 0.8921, 0.8246, 0.782], ["O", 0.2419, 0.1092, 0.3197], ["O", 0.8016, 0.48, 0.2545], ["O", 0.3207, 0.6593, 0.4739], ["Ta", 0.7709, 0.5562, 0.115], ["O", 0.1314, 0.3051, 0.0934], ["O", 0.8563, 0.3984, 0.8837], ["Ta", 0.4187, 0.6792, 0.6054], ["O", 0.2861, 0.5753, 0.1594], ["O", 0.2677, 0.6391, 0.672], ["O", 0.0897, 0.1555, 0.906], ["O", 0.8333, 0.0601, 0.3326], ["Ta", 0.1736, 0.6756, 0.2292], ["O", 0.7147, 0.6379, 0.97], ["O", 0.6424, 0.1747, 0.6717], ["O", 0.3987, 0.3765, 0.5808], ["O", 0.4235, 0.8271, 0.6618], ["Ta", 0.7641, 0.7453, 0.8351], ["O", 0.6199, 0.3356, 0.5094], ["O", 0.6227, 0.0267, 0.2661], ["O", 0.4093, 0.4408, 0.0084], ["Si", 0.7074, 0.2647, 0.5906], ["O", 0.6016, 0.9288, 0.5651], ["O", 0.5251, 0.3141, 0.3117], ["Si", 0.5277, 0.9374, 0.2177], ["O", 0.2879, 0.2538, 0.9399], ["O", 0.6532, 0.4398, 0.1041], ["Ta", 0.5627, 0.1803, 0.8188], ["O", 0.2855, 0.0276, 0.622], ["O", 0.0625, 0.0461, 0.7069], ["O", 0.3927, 0.9261, 0.4506], ["O", 0.5963, 0.5325, 0.3214], ["O", 0.1062, 0.7173, 0.8135], ["O", 0.177, 0.4531, 0.5028], ["Ta", 0.6578, 0.3855, 0.2574], ["O", 0.4659, 0.1364, 0.5064], ["O", 0.2804, 0.6131, 0.9381], ["O", 0.1086, 0.631, 0.3711], ["O", 0.3642, 0.2813, 0.1511], ["O", 0.2915, 0.4461, 0.7717], ["Ta", 0.1665, 0.6156, 0.5249], ["Ta", 0.1389, 0.0718, 0.5635], ["Ta", 0.7644, 0.0238, 0.9563], ["O", 0.318, 0.3133, 0.3831], ["O", 0.9082, 0.5453, 0.0333], ["Si", 0.396, 0.3009, 0.0155], ["O", 0.7661, 0.8617, 0.9654], ["O", 0.9957, 0.1061, 0.4856], ["Si", 0.4151, 0.4241, 0.712], ["O", 0.468, 0.655, 0.0572], ["Si", 0.8636, 0.0849, 0.4667], ["O", 0.9024, 0.0397, 0.8764], ["Si", 0.0009, 0.1137, 0.8103], ["O", 0.0641, 0.4907, 0.8773], ["O", 0.4649, 0.0746, 0.7446], ["Ta", 0.6082, 0.6916, 0.3473], ["O", 0.522, 0.8087, 0.2807], ["O", 0.1607, 0.9557, 0.4514], ["O", 0.5678, 0.8985, 0.0901], ["O", 0.6218, 0.0358, 0.8938], ["O", 0.5868, 0.7786, 0.8779], ["O", 0.8287, 0.9708, 0.5414], ["Ta", 0.445, 0.9874, 0.6039], ["O", 0.1798, 0.2281, 0.5408], ["O", 0.7346, 0.2126, 0.8723], ["O", 0.8716, 0.7366, 0.5781], ["Ta", 0.2231, 0.2371, 0.2198], ["Ta", 0.7399, 0.8381, 0.5536], ["Si", 0.8228, 0.2948, 0.7999], ["O", 0.7791, 0.0703, 0.1092], ["O", 0.1174, 0.3115, 0.3283], ["O", 0.0608, 0.6957, 0.1354], ["O", 0.5457, 0.6853, 0.4952], ["O", 0.7341, 0.7736, 0.4021]]}, "structure_after_r2scan": {"lattice_angstrom": [[12.024, 0.499, 0.077], [0.499, 11.248, 0.082], [0.077, 0.082, 11.541]], "sites_fractional": [["O", 0.6748, 0.6853, 0.1842], ["Si", 0.1808, 0.2075, 0.9931], ["Ta", 0.5761, 0.7426, 0.0438], ["Si", 0.1865, 0.3386, 0.4414], ["O", 0.8789, 0.6258, 0.8328], ["O", 0.0659, 0.7795, 0.5733], ["O", 0.067, 0.5711, 0.6604], ["Si", 0.748, 0.0821, 0.2384], ["Si", 0.3504, 0.5659, 0.0376], ["O", 0.4957, 0.3413, 0.7818], ["O", 0.2557, 0.83, 0.2469], ["O", 0.7288, 0.2243, 0.2593], ["Ta", 0.9736, 0.7242, 0.6886], ["Ta", 0.465, 0.2895, 0.4514], ["O", 0.7739, 0.3482, 0.6622], ["O", 0.5106, 0.2165, 0.9716], ["O", 0.4125, 0.0223, 0.2427], ["O", 0.9414, 0.2174, 0.7432], ["Ta", 0.1735, 0.5793, 0.8104], ["O", 0.2083, 0.1081, 0.0962], ["Ta", 0.2983, 0.951, 0.3448], ["Si", 0.9306, 0.507, 0.9072], ["O", 0.8043, 0.1747, 0.503], ["O", 0.6781, 0.7179, 0.702], ["O", 0.4566, 0.5681, 0.7054], ["O", 0.8395, 0.8378, 0.7381], ["O", 0.2157, 0.1015, 0.3252], ["O", 0.7952, 0.4772, 0.2811], ["O", 0.305, 0.684, 0.4773], ["Ta", 0.7664, 0.5416, 0.1329], ["O", 0.1359, 0.311, 0.0862], ["O", 0.8618, 0.4001, 0.8649], ["Ta", 0.3978, 0.6989, 0.614], ["O", 0.2803, 0.5743, 0.1588], ["O", 0.2499, 0.6647, 0.6771], ["O", 0.0994, 0.1696, 0.8952], ["O", 0.8471, 0.0332, 0.323], ["Ta", 0.1748, 0.6938, 0.2254], ["O", 0.7056, 0.6329, 0.9815], ["O", 0.6381, 0.1888, 0.6584], ["O", 0.4213, 0.3898, 0.5752], ["O", 0.4123, 0.8453, 0.6797], ["Ta", 0.7428, 0.7417, 0.8443], ["O", 0.6404, 0.3332, 0.4723], ["O", 0.6359, 0.0152, 0.2662], ["O", 0.4072, 0.4357, 0.0076], ["Si", 0.7158, 0.2607, 0.5739], ["O", 0.608, 0.9208, 0.588], ["O", 0.5156, 0.324, 0.2982], ["Si", 0.53, 0.9495, 0.2219], ["O", 0.2956, 0.2504, 0.9355], ["O", 0.6629, 0.4293, 0.1255], ["Ta", 0.57, 0.181, 0.813], ["O", 0.2985, 0.066, 0.6054], ["O", 0.087, 0.0376, 0.7074], ["O", 0.4099, 0.9234, 0.4582], ["O", 0.5841, 0.5345, 0.3349], ["O", 0.0786, 0.7245, 0.8185], ["O", 0.1891, 0.4683, 0.4954], ["Ta", 0.6611, 0.3778, 0.2929], ["O", 0.4899, 0.1351, 0.4961], ["O", 0.2687, 0.6144, 0.9341], ["O", 0.1069, 0.6579, 0.3692], ["O", 0.3604, 0.2698, 0.1505], ["O", 0.2841, 0.4483, 0.7579], ["Ta", 0.161, 0.6359, 0.5249], ["Ta", 0.1457, 0.0723, 0.5575], ["Ta", 0.7854, 0.027, 0.9439], ["O", 0.3153, 0.2925, 0.3961], ["O", 0.9006, 0.5204, 0.045], ["Si", 0.3977, 0.2917, 0.0142], ["O", 0.7887, 0.8607, 0.956], ["O", 0.0032, 0.0686, 0.4795], ["Si", 0.4121, 0.4332, 0.7115], ["O", 0.4508, 0.6565, 0.0514], ["Si", 0.8747, 0.054, 0.4596], ["O", 0.9313, 0.035, 0.8804], ["Si", 0.0174, 0.1121, 0.8073], ["O", 0.0632, 0.4879, 0.8846], ["O", 0.4704, 0.086, 0.7459], ["Ta", 0.5977, 0.6948, 0.3643], ["O", 0.514, 0.8174, 0.2836], ["O", 0.1937, 0.9343, 0.4692], ["O", 0.5565, 0.9044, 0.0904], ["O", 0.6473, 0.0313, 0.875], ["O", 0.5867, 0.7925, 0.8926], ["O", 0.8337, 0.9406, 0.5307], ["Ta", 0.4531, 0.9951, 0.6036], ["O", 0.1438, 0.2415, 0.5319], ["O", 0.7473, 0.2119, 0.8583], ["O", 0.8653, 0.6832, 0.581], ["Ta", 0.222, 0.2323, 0.2136], ["Ta", 0.7457, 0.8165, 0.579], ["Si", 0.8286, 0.2953, 0.783], ["O", 0.7808, 0.0661, 0.1013], ["O", 0.1272, 0.3362, 0.316], ["O", 0.0695, 0.7295, 0.128], ["O", 0.521, 0.6906, 0.5043], ["O", 0.7222, 0.7551, 0.4239]]}, "run_times": ["r²SCAN and HSE06 on the channel's crystal in our DFT code (8 atoms): 26 s on 16 vCPUs (Intel Xeon).", "melt, quench and vibrations of the glass with PET-MAD, 6 runs (99 atoms): 1,942 to 2,043 s each on 4 vCPUs (AMD EPYC).", "r²SCAN relaxation of the glass in our DFT code, 6 runs (99 atoms): 217 to 488 s each on 16 vCPUs (AMD EPYC, Intel Xeon).", "levels of the glass in our DFT code, once with HSE06 and twice with dielectric-dependent PBE0, 6 runs (99 atoms): 219 to 528 s each on 16 vCPUs (AMD EPYC, Intel Xeon).", "melt and quench of the insulator on the channel with PET-MAD, 10 runs (213 atoms): 507 to 1,088 s each on 16 vCPUs (AMD EPYC, Intel Xeon).", "r²SCAN relaxation of the stack in our DFT code, 10 runs (213 atoms): 96 to 219 s each on 16 vCPUs (AMD EPYC, Intel Xeon)."]}